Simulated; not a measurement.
{"material": "amorphous SiO₂/largely crystalline HfO₂ with an oxide layer of 50% Ga and 50% Ti", "family": "dipole layers between amorphous silica and largely crystalline hafnia", "design": {"dopant": "Ga", "codopant": "Ti", "share": 50}, "added_cations_1e14_per_cm2": {"Ga": 3.63, "Ti": 3.63}, "method": "Learned potentials made this structure. NEP89 quenched the two films, and PET-MAD relaxed them, and then, with every mass set to 25 u, melted the middle of the stack at 5000 K, held it at 3200 K for 4.5 ps, cooled it to 1400 K in 9 ps and then to 100 K, and relaxed it. r²SCAN at 500 eV (PAW, Γ point, dipole correction) then relaxed it for up to 12 steps, towards 0.12 eV/Å. Atoms tagged 0 stayed where the potentials put them, and those tagged 2 moved as one body. The undoped stacks' and crystalline oxides' values were calculated beforehand in the DFT code, with the same PAW files. A threshold shift is the vacuum step of a blank, which is the same stack with a layer of HfO₂, less this stack's.", "check_against_measurements": "This method missed its check: for six elements, differences between mean shifts were 0.32 V off, where 0.25 was allowed and predicting no change gives 0.44. That supports a large change's direction, and not its size. The other quantities are unchecked. No measured shift was compared for Ga. Measured with Ti alone, in other stacks: about +0.25 V for 1 nm of its oxide (Maeng et al., Applied Physics Letters 96, 082905, 2010).", "limits": "There is no silicon channel, gate metal or fixed charge, and the layer was put at the interface by hand. The potentials have no explicit long-range electrostatics. PET-MAD's energies favour large dipoles more than r²SCAN's do, so it probably exaggerates differences between layers. The slab's free faces can set its gap. The melt's height is fixed by an assumed volume for each oxide, which the added thickness mostly repeats.", "note": "This is one small glass. Its step scatters from glass to glass by 0.6 to 1.2 V, depending on the layer, so only the mean of many is a prediction. A state's shares are as the DFT code divides it among the atoms, and another division would give other shares.", "zero_of_the_shifts": "The blank only adds HfO₂ to HfO₂, which should shift nothing, yet its vacuum step lies 0.26 ± 0.05 V from that of the stack with no layer, for an unknown cause. So the zero of these shifts is unsure by about that much, and those from the blank were mostly more negative than the measured ones.", "threshold_shift_of_all_cells_V": {"mean": 0.102, "standard_error": 0.063, "cells": 127, "mean_from_the_stack_with_no_layer": 0.364}, "r2SCAN": {"vacuum_step_hafnia_less_silica_eV": -2.276, "slab_gap_eV": 2.43, "highest_filled_state_shares": {"O": 0.94, "Si": 0.01, "Hf": 0.03, "Ga": 0.02, "Ti": 0.0}, "lowest_empty_state_shares": {"O": 0.2, "Si": 0.0, "Hf": 0.04, "Ga": 0.0, "Ti": 0.75}, "threshold_shift_V": 0.381, "largest_force_left_eV_per_angstrom": 0.09, "dopants": {"Ga": {"effective_coordination_number": 4.04, "oxygen_bond_angstrom": 1.856, "share_of_its_oxygens_on_Si": 0.21, "share_of_its_oxygens_on_Hf": 0.64}, "Ti": {"effective_coordination_number": 3.72, "oxygen_bond_angstrom": 1.822, "share_of_its_oxygens_on_Si": 0.31, "share_of_its_oxygens_on_Hf": 0.56}}, "Si_O_Si_bridges": 42, "oxygens_on_one_Si": 12, "O_O_bonds": 0}, "structure_from_the_learned_potentials": {"cell_angstrom": [10.5, 10.5, 29.0], "elements": "O O O O Si Si O Si Si Si Si O O Si O O O O Si O O O Si O O O Si Si O Si Si Si Si O O O O Si O O O Si O Si O O O O Si O O O O O O Si Si O Si O O O O O Si O O O O Si O O Hf O O O O O O O O O O O O O O Hf O Hf O Hf O O Hf O O O O O Hf Hf O Hf O O O O O Hf O Hf Hf Hf O Hf O Hf O Hf O O O O O O Hf Hf Hf O Hf O O O Hf Hf Hf O O O O Hf Hf O Ga O O O Ga O O O O O Ti Ga O O Ga O O Ti Ti O Ti O", "tags": "1110011010111111010010010010010001010111011110111000001101001110101001011121111211222112221122121211212122222221122212121212111222121121211211121111111111111111111111", "positions_angstrom": [[3.647, 2.79, 11.383], [2.869, 7.071, 13.065], [1.396, 5.913, 11.101], [1.158, 9.436, 7.444], [10.282, 9.322, 8.25], [8.187, 6.579, 12.112], [7.95, 0.753, 14.816], [3.871, 9.848, 6.758], [1.142, 4.735, 10.024], [7.702, 5.45, 6.71], [3.626, 0.322, 9.658], [4.692, 7.551, 11.267], [4.236, 5.131, 12.086], [1.432, 6.917, 12.37], [1.658, 9.328, 16.733], [8.174, 2.333, 12.722], [6.388, 6.367, 6.511], [6.803, 8.961, 10.663], [8.786, 3.986, 9.103], [4.925, 8.612, 6.588], [10.182, 4.765, 9.363], [4.45, 1.598, 9.08], [5.206, 7.167, 7.271], [1.023, 8.424, 11.979], [5.641, 7.363, 8.836], [8.546, 9.056, 5.67], [5.068, 6.345, 15.329], [4.771, 2.083, 7.567], [7.656, 3.997, 5.975], [4.659, 3.998, 11.044], [1.164, 9.407, 5.832], [3.706, 4.853, 8.167], [9.131, 0.048, 6.073], [4.675, 4.604, 9.511], [3.899, 6.18, 7.231], [8.296, 3.309, 10.416], [9.299, 10.493, 7.703], [7.326, 2.465, 11.351], [1.905, 2.403, 15.829], [9.309, 7.407, 11.284], [9.624, 7.906, 7.79], [10.098, 8.837, 11.322], [5.322, 6.828, 13.799], [6.093, 10.264, 11.349], [4.566, 10.212, 10.796], [0.422, 7.996, 5.424], [2.271, 0.849, 10.445], [6.976, 6.383, 11.03], [6.046, 7.554, 10.381], [3.931, 3.467, 7.335], [6.352, 2.299, 7.434], [4.395, 0.877, 6.523], [0.125, 0.099, 5.367], [2.744, 9.601, 5.574], [6.084, 10.326, 12.944], [2.17, 2.175, 11.429], [9.46, 7.758, 6.154], [9.394, 10.021, 12.144], [7.792, 2.586, 6.781], [8.871, 6.288, 5.934], [6.562, 6.255, 16.06], [6.904, 1.042, 10.75], [8.584, 5.093, 12.658], [8.246, 1.367, 5.791], [1.042, 2.102, 14.496], [8.867, 2.793, 7.992], [1.199, 3.275, 10.748], [2.251, 5.004, 8.865], [7.91, 5.144, 8.315], [4.323, 6.658, 12.549], [3.472, 9.816, 8.346], [10.408, 9.373, 9.831], [2.054, 2.414, 17.854], [2.906, 7.745, 18.309], [1.458, 9.42, 23.63], [7.285, 3.794, 14.987], [9.265, 5.771, 15.55], [5.745, 2.308, 19.618], [3.196, 5.813, 19.969], [6.7, 5.922, 23.633], [8.26, 9.353, 19.922], [5.694, 5.722, 19.643], [1.772, 7.67, 21.814], [9.516, 9.425, 23.581], [9.512, 5.929, 23.588], [9.643, 8.872, 14.965], [8.409, 4.189, 18.088], [5.553, 0.672, 23.202], [4.303, 4.179, 21.62], [8.145, 5.925, 22.111], [3.207, 9.449, 20.05], [4.534, 7.667, 19.574], [4.303, 0.672, 21.615], [7.028, 4.174, 21.818], [8.176, 7.51, 15.346], [7.027, 0.673, 21.817], [0.367, 6.3, 19.218], [4.259, 5.932, 23.578], [8.399, 6.014, 19.943], [9.337, 9.799, 17.63], [5.557, 4.174, 23.205], [4.482, 0.542, 19.462], [7.027, 7.674, 21.82], [4.502, 4.067, 19.486], [1.776, 0.672, 21.813], [9.555, 0.674, 21.627], [9.514, 2.423, 23.582], [6.702, 9.424, 23.633], [1.773, 4.176, 21.808], [2.891, 9.421, 22.097], [4.26, 9.425, 23.57], [9.483, 0.527, 19.32], [2.054, 5.795, 18.174], [0.31, 0.672, 23.208], [9.554, 4.176, 21.628], [5.552, 7.673, 23.206], [3.158, 2.432, 19.897], [0.311, 4.172, 23.209], [5.937, 7.601, 18.163], [0.308, 7.671, 23.212], [0.397, 9.373, 19.625], [1.457, 5.918, 23.632], [5.711, 9.48, 19.773], [1.457, 2.426, 23.624], [7.853, 7.443, 13.438], [0.898, 4.0, 18.544], [6.063, 0.179, 14.905], [2.893, 5.923, 22.1], [8.143, 9.424, 22.109], [4.26, 2.424, 23.569], [9.752, 4.426, 19.529], [6.701, 2.423, 23.629], [5.992, 3.947, 17.712], [3.304, 4.162, 17.884], [8.145, 2.423, 22.108], [9.551, 7.813, 19.418], [2.892, 2.425, 22.095], [8.6, 2.502, 19.948], [8.404, 7.437, 17.734], [9.555, 7.67, 21.627], [0.206, 0.719, 14.796], [7.027, 5.856, 18.116], [6.996, 9.326, 17.99], [4.302, 7.672, 21.617], [5.635, 3.553, 15.796], [1.694, 1.946, 12.994], [6.068, 3.432, 11.544], [5.333, 1.821, 15.671], [0.014, 9.903, 16.214], [4.123, 7.424, 16.059], [4.05, 9.876, 14.917], [5.088, 10.066, 17.447], [0.364, 1.481, 18.378], [7.584, 0.953, 18.147], [0.367, 5.309, 15.02], [1.929, 9.443, 18.635], [2.907, 0.57, 18.128], [6.931, 9.037, 15.94], [9.18, 10.404, 13.861], [0.517, 6.268, 13.531], [1.485, 5.836, 16.282], [3.665, 9.176, 16.394], [7.238, 2.644, 18.564], [10.477, 3.422, 14.431], [8.556, 3.704, 13.836], [4.476, 4.854, 15.365]]}, "structure_after_r2SCAN": {"cell_angstrom": [10.5, 10.5, 29.0], "elements": "O O O O Si Si O Si Si Si Si O O Si O O O O Si O O O Si O O O Si Si O Si Si Si Si O O O O Si O O O Si O Si O O O O Si O O O O O O Si Si O Si O O O O O Si O O O O Si O O Hf O O O O O O O O O O O O O O Hf O Hf O Hf O O Hf O O O O O Hf Hf O Hf O O O O O Hf O Hf Hf Hf O Hf O Hf O Hf O O O O O O Hf Hf Hf O Hf O O O Hf Hf Hf O O O O Hf Hf O Ga O O O Ga O O O O O Ti Ga O O Ga O O Ti Ti O Ti O", "tags": "1110011010111111010010010010010001010111011110111000001101001110101001011121111211222112221122121211212122222221122212121212111222121121211211121111111111111111111111", "positions_angstrom": [[3.674, 2.734, 11.386], [2.839, 7.108, 13.046], [1.383, 6.006, 11.042], [1.158, 9.436, 7.444], [10.282, 9.322, 8.25], [8.174, 6.528, 12.044], [7.936, 0.726, 14.838], [3.871, 9.848, 6.758], [1.146, 4.774, 10.026], [7.702, 5.45, 6.71], [3.61, 0.328, 9.644], [4.644, 7.524, 11.218], [4.127, 5.109, 12.052], [1.403, 6.956, 12.348], [1.639, 9.134, 16.61], [8.163, 2.276, 12.686], [6.388, 6.367, 6.511], [6.76, 8.952, 10.673], [8.786, 3.986, 9.103], [4.925, 8.612, 6.588], [10.18, 4.749, 9.38], [4.45, 1.598, 9.08], [5.206, 7.167, 7.271], [0.94, 8.463, 12.04], [5.641, 7.363, 8.836], [8.546, 9.056, 5.67], [5.072, 6.306, 15.239], [4.771, 2.083, 7.567], [7.656, 3.997, 5.975], [4.641, 3.98, 11.041], [1.164, 9.407, 5.832], [3.706, 4.853, 8.167], [9.131, 0.048, 6.073], [4.674, 4.584, 9.511], [3.899, 6.18, 7.231], [8.256, 3.299, 10.394], [9.299, 10.493, 7.703], [7.29, 2.46, 11.331], [1.922, 2.288, 15.732], [9.286, 7.379, 11.224], [9.624, 7.906, 7.79], [10.039, 8.827, 11.303], [5.311, 6.778, 13.709], [6.049, 10.258, 11.34], [4.513, 10.216, 10.816], [0.422, 7.996, 5.424], [2.236, 0.874, 10.38], [6.941, 6.352, 10.996], [6.021, 7.542, 10.375], [3.931, 3.467, 7.335], [6.352, 2.299, 7.434], [4.395, 0.877, 6.523], [0.125, 0.099, 5.367], [2.744, 9.601, 5.574], [6.082, 10.304, 12.94], [2.177, 2.168, 11.396], [9.46, 7.758, 6.154], [9.269, 9.987, 12.101], [7.792, 2.586, 6.781], [8.871, 6.288, 5.934], [6.565, 6.159, 15.951], [6.83, 1.049, 10.739], [8.597, 5.042, 12.576], [8.246, 1.367, 5.791], [1.022, 2.018, 14.421], [8.867, 2.793, 7.992], [1.239, 3.342, 10.798], [2.251, 5.004, 8.865], [7.91, 5.144, 8.315], [4.265, 6.64, 12.497], [3.472, 9.816, 8.346], [10.407, 9.37, 9.833], [2.079, 2.206, 17.737], [2.884, 7.514, 18.214], [1.491, 9.218, 23.485], [7.231, 3.747, 14.881], [9.268, 5.639, 15.452], [5.783, 2.109, 19.45], [3.209, 5.591, 19.839], [6.733, 5.72, 23.487], [8.28, 9.163, 19.803], [5.696, 5.548, 19.525], [1.805, 7.468, 21.668], [9.548, 9.223, 23.435], [9.545, 5.727, 23.442], [9.616, 8.803, 14.87], [8.429, 3.998, 17.934], [5.586, 0.47, 23.056], [4.336, 3.977, 21.475], [8.178, 5.723, 21.965], [3.221, 9.265, 19.9], [4.538, 7.466, 19.432], [4.335, 0.47, 21.47], [7.061, 3.972, 21.672], [8.198, 7.407, 15.257], [7.06, 0.471, 21.671], [0.344, 6.093, 19.05], [4.291, 5.73, 23.433], [8.402, 5.831, 19.8], [9.377, 9.538, 17.566], [5.589, 3.972, 23.059], [4.517, 0.342, 19.295], [7.059, 7.472, 21.674], [4.537, 3.876, 19.338], [1.808, 0.47, 21.668], [9.588, 0.471, 21.481], [9.547, 2.221, 23.436], [6.734, 9.222, 23.487], [1.806, 3.974, 21.662], [2.923, 9.219, 21.951], [4.292, 9.222, 23.424], [9.518, 0.337, 19.199], [2.053, 5.573, 18.067], [0.343, 0.47, 23.062], [9.587, 3.974, 21.482], [5.585, 7.471, 23.06], [3.192, 2.208, 19.734], [0.344, 3.97, 23.063], [5.95, 7.433, 18.052], [0.341, 7.468, 23.066], [0.432, 9.184, 19.543], [1.49, 5.716, 23.486], [5.72, 9.29, 19.661], [1.49, 2.223, 23.479], [7.83, 7.376, 13.371], [0.918, 3.768, 18.465], [6.062, 0.118, 14.896], [2.926, 5.721, 21.954], [8.176, 9.222, 21.964], [4.293, 2.222, 23.424], [9.746, 4.245, 19.382], [6.734, 2.221, 23.483], [5.998, 3.818, 17.608], [3.321, 3.955, 17.755], [8.178, 2.221, 21.962], [9.574, 7.641, 19.259], [2.925, 2.223, 21.949], [8.635, 2.31, 19.793], [8.406, 7.258, 17.601], [9.588, 7.468, 21.481], [0.174, 0.648, 14.736], [7.033, 5.69, 17.991], [7.021, 9.142, 17.889], [4.335, 7.47, 21.472], [5.585, 3.507, 15.688], [1.692, 1.869, 12.942], [6.058, 3.457, 11.584], [5.336, 1.764, 15.674], [0.019, 9.796, 16.121], [4.18, 7.431, 15.967], [4.01, 9.9, 14.842], [5.157, 9.982, 17.339], [0.383, 1.23, 18.174], [7.654, 0.76, 18.017], [0.38, 5.214, 14.923], [1.931, 9.213, 18.503], [2.934, 0.334, 17.935], [6.949, 8.926, 15.849], [9.111, 10.365, 13.821], [0.499, 6.225, 13.471], [1.52, 5.694, 16.18], [3.645, 9.159, 16.298], [7.269, 2.452, 18.394], [10.472, 3.34, 14.36], [8.541, 3.666, 13.77], [4.435, 4.829, 15.299]]}, "run_times": ["melt and quench of 2 cells with the learned potential PET-MAD, 64 runs (166 atoms): 3,446 to 5,649 s each on 4 vCPUs (AMD EPYC).", "r²SCAN relaxation, 128 runs (166 atoms): 92 to 744 s each on 16 vCPUs (AMD EPYC, Intel Xeon).", "HSE06 single point, 4 runs (166 atoms): 446 to 1,304 s each on 16 vCPUs (AMD EPYC, Intel Xeon)."]}